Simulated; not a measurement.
{"formula": "Ta3CS3", "space_group": "P2_1/m", "property": "Bader charges", "method": {"name": "r²SCAN, with Bader's analysis of the density", "program": "our DFT code", "known_error": "In our tests on over 100 crystals, our DFT code's and VASP's mean charges of an element differed by 0.01 e in the median, and by about 0.3 e at most, in perchlorates, where our DFT code's match a calculation with all the electrons."}, "notes": ["Sites are numbered by element in the order of the structure's list, and are given only where an element's atoms differ by 0.05 e or more.", "A Bader charge is not an oxidation state: in a salt it's usually smaller, and in an alloy it also counts how the atoms share the space.", "Our own script averages the atoms' charges, and gives any maximum of the density on a bond between two like atoms of a non-metal or metalloid to those atoms.", "Electrons between the atoms, as in an electride, count as an atom's unless the density has a maximum there.", "The values leave out spin–orbit coupling."], "values": {"mean_charges_e": {"Ta": 1.75, "C": -2.05, "S": -1.07}, "charges_of_unlike_sites_e": {"Ta1": 1.82, "Ta2": 1.74, "Ta3": 1.69, "S1": -1.07, "S2": -0.96, "S3": -1.18}, "mean_basin_volumes_Å3": {"Ta": 12.3, "C": 11.5, "S": 21.7}}, "structure": {"cell": {"a": 7.015, "b": 3.327, "c": 9.716, "beta": 90.5}, "sites": [["Ta", "2e", 0.0848, 0.25, 0.3851], ["Ta", "2e", 0.1342, 0.25, 0.8378], ["Ta", "2e", 0.6801, 0.25, 0.3666], ["C", "2e", 0.1178, 0.25, 0.6097], ["S", "2e", 0.1225, 0.25, 0.1237], ["S", "2e", 0.6168, 0.25, 0.1207], ["S", "2e", 0.619, 0.25, 0.6232]], "relaxed_in": "r²SCAN", "starting_structure": "a calculated one from the Alexandria database"}, "ground_state": {"method": "r²SCAN", "program": "our DFT code", "energy_above_hull_meV_per_atom": 60, "magnetic_order": "none"}, "run_times": {"this_property": ["Our DFT code, r²SCAN single point with Bader charges (14 atoms, 400 k-points): 20 s on 16 vCPUs (AMD EPYC)."]}}